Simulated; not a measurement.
{"formula": "Ba2AmTaO6", "space_group": "R-3", "property": "band gap", "method": {"name": "HSE06, without phonons or spin–orbit coupling", "program": "our DFT code", "known_error": "We have no test on such magnets, and in our tests on four magnetic dioxides of actinides HSE06 missed the measured gap by 0.3 eV on average."}, "notes": ["The least direct gap is taken within one spin.", "With americium this gap may depend on the code: in our one test, of its diiodide, VASP's was 0.4 eV narrower than our DFT code's.", "HSE06 with spin–orbit coupling isn't set up here for magnets.", "Spin–orbit coupling, which is left out, splits a partly filled f shell, and may change this gap markedly.", "Coordinates of k are in the reciprocal axes of the conventional cell.", "The remaining notes are on the crystal's structure and ground state.", "Nearly all the compounds of Am from which the hull is built are copies of like elements' compounds, so a missing competing phase is likelier than usual.", "A partly filled 5f shell has several states in r²SCAN, and a calculation can end in one that is up to 0.1 eV per atom above the lowest, with another gap and another ranking of the magnetic orders. In our tests against measurement, r²SCAN bound trivalent americium too weakly, by about 0.8 eV for each Am atom, and tetravalent by 0.4. So it can make americium divalent where it really isn't.", "The ground state's moments on americium are the spins alone, without the orbital moments that spin–orbit coupling brings. In trivalent americium, the usual kind, the orbital moment cancels the spin, so americium may really have no moment.", "r²SCAN puts the filled 5f levels of americium too high and the empty ones too low, so the real gap may be much wider than r²SCAN's, as it was by 1.5 to 2 eV in our tests of three dioxides.", "The ground state's two gaps alone don't show whether spin–orbit coupling has inverted the bands.", "r²SCAN can choose the wrong magnetic order, or give one to a crystal that really has none."], "caution": "The crystal's structure or ground state is in some doubt; see the notes after the results.", "structure": {"cell": {"a": 6.101, "c": 14.606}, "sites": [["Ba", "6c", 0, 0, 0.2521], ["Am", "3a", 0, 0, 0], ["Ta", "3b", 0, 0, 0.5], ["O", "18f", 0.0298, 0.4643, 0.2457]], "relaxed_in": "r²SCAN", "starting_structure": "a guess, made by putting other elements into another crystal's structure, with its cell estimated from like compounds, by learned potentials and a fit to DFT's volumes"}, "values": {"band_gap_eV": 3.04, "gap_type": "indirect", "valence_top_at": "Γ", "conduction_bottom_at": "zone-boundary point k = (0, 0, 1.5)", "least_direct_gap_eV": 3.25, "least_direct_gap_at": "Γ", "band_gap_with_spin_orbit_eV": null}, "ground_state": {"method": "r²SCAN", "program": "our DFT code", "energy_above_hull_meV_per_atom": 0, "band_gap_eV": 0.56, "band_gap_with_spin_orbit_eV": 0.35, "magnetic_order": "ferromagnetic", "kind_of_order_is_decided_in_this_method": false}, "notes_on_the_results": {"notes": ["Both edges belong to the majority spin.", "The remaining notes are on the crystal's structure and ground state.", "The magnetic order is undecided, since the lowest states are too close to rank with confidence."]}, "run_times": {"this_property": ["Our DFT code, HSE06 single point with band energies, 2 runs (10 atoms, 50 k-points, bands at 3 k-points, spin-polarised): 1.7 to 2.2 min each on 16 vCPUs (Intel Xeon).", "Our DFT code, PBEsol+U single point, 2 runs (10 atoms, 16 k-points, spin-polarised): 6 to 7 s each on 4 vCPUs (Intel Xeon).", "Our DFT code, PBEsol+U search for the lowest filling of the orbitals (10 atoms, 16 k-points, spin-polarised, light settings): 23 s on 4 vCPUs (Intel Xeon).", "Together these used 64 vCPU-minutes."]}}